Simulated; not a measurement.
{"material": "amorphous Mg₄₀B₂₁Ti₂₁Zr₁₈", "nominal_atomic_percent": {"B": 21.0, "Mg": 40.0, "Ti": 21.0, "Zr": 18.0}, "how_its_cells_were_made": "The learned potential PET-MAD-S 1.6 cooled 6 melts of about 99 atoms (starting temperature 3000 to 3700 K) at 82 to 100 K/ps, with its pressure corrected to DFT's, to 45% of their starting temperature, and then to 300 K in a few ps. VASP, in r²SCAN at one k-point, without spin, then relaxed each glass's atoms and volume at 0 K. So fast a quench leaves more disorder than a real glass has, and the composition may really crystallise or unmix.", "caution": "Some of these results are doubtful; see the notes after them.", "cell": "Number 4 of 6. One cell's values scatter about the glass's.", "atoms_in_the_cell": {"B": 20, "Mg": 39, "Ti": 21, "Zr": 18}, "structure": {"method": "A learned potential's quench, relaxed in r²SCAN by VASP.", "cubic_cell_side_angstrom": 12.048, "positions_angstrom": {"B": [[3.06, 9.43, 3.14], [2.59, 8.14, 1.82], [8.27, 9.66, 5.08], [10.14, 1.85, 0.0], [1.88, 9.01, 6.38], [0.22, 9.02, 5.85], [0.73, 4.42, 10.58], [9.86, 0.16, 0.35], [10.74, 0.64, 10.94], [4.25, 9.49, 1.84], [4.44, 10.7, 0.7], [1.39, 5.42, 11.87], [10.51, 5.41, 3.29], [10.59, 4.73, 1.68], [2.07, 0.28, 2.42], [8.3, 11.69, 0.87], [10.84, 3.14, 0.91], [11.72, 10.54, 6.5], [8.47, 9.14, 3.26], [7.43, 7.93, 2.62]], "Mg": [[11.82, 10.4, 11.45], [11.52, 5.56, 8.41], [8.74, 1.97, 4.92], [1.06, 0.81, 10.24], [5.65, 2.48, 10.65], [5.54, 11.37, 10.75], [6.86, 4.37, 6.22], [6.06, 2.0, 3.96], [0.6, 4.1, 5.51], [4.95, 11.0, 7.98], [2.1, 6.18, 6.79], [6.24, 0.65, 1.17], [5.24, 5.57, 10.96], [8.14, 6.64, 10.99], [10.29, 8.26, 9.95], [6.4, 1.77, 7.8], [9.81, 4.41, 5.9], [0.17, 8.9, 2.17], [10.89, 0.37, 3.7], [7.9, 10.95, 8.46], [6.25, 9.38, 4.0], [6.01, 6.39, 8.29], [3.74, 2.91, 2.33], [9.59, 11.58, 6.06], [4.38, 4.11, 8.45], [3.54, 0.61, 5.88], [8.81, 6.61, 7.8], [6.29, 8.7, 9.94], [2.6, 5.2, 3.83], [3.76, 3.42, 5.79], [6.23, 3.53, 1.15], [5.51, 4.97, 3.67], [2.64, 10.32, 10.35], [8.37, 4.42, 3.11], [8.04, 4.08, 9.35], [8.79, 10.28, 11.1], [6.49, 6.44, 1.27], [9.62, 2.05, 7.85], [1.87, 11.12, 7.6]], "Ti": [[4.06, 8.33, 12.01], [3.61, 1.26, 8.99], [11.1, 2.93, 10.41], [8.03, 11.5, 3.37], [4.54, 7.64, 3.02], [4.84, 6.88, 5.73], [11.14, 3.2, 3.26], [3.88, 9.55, 5.42], [2.24, 10.39, 1.21], [1.0, 3.72, 1.25], [1.92, 7.95, 4.3], [0.44, 6.1, 2.19], [9.97, 8.97, 6.8], [8.88, 3.81, 0.13], [3.14, 5.98, 1.09], [1.55, 1.88, 3.78], [1.33, 7.83, 11.9], [10.51, 9.44, 4.3], [9.86, 10.46, 1.82], [6.52, 8.8, 6.72], [8.95, 1.66, 1.85]], "Zr": [[3.65, 8.41, 8.06], [11.07, 5.66, 11.55], [0.08, 0.95, 1.15], [1.35, 10.88, 4.42], [11.31, 6.83, 5.05], [8.13, 7.18, 4.8], [10.9, 11.46, 8.72], [6.74, 9.63, 1.17], [2.73, 3.32, 10.99], [4.31, 11.53, 3.11], [2.41, 6.19, 9.85], [9.64, 7.24, 1.9], [1.48, 3.22, 8.36], [3.28, 0.81, 0.36], [6.65, 11.6, 5.71], [0.52, 8.55, 8.29], [0.15, 1.22, 6.3], [8.34, 1.14, 10.72]]}}, "density": {"method": "The volume that VASP's r²SCAN gave after the learned potential's quench.", "known_error": "Against 31 measured amorphous metals it was 3% high on average, and its root-mean-square error in a change was 9%.", "g_per_cm3": 3.62}, "resistivity": {"method": "Calculated by the Kubo–Greenwood formula, in r²SCAN without spin, by our plane-wave PAW DFT code, at 500 eV on a shifted 3×3×3 mesh. The formula's delta function is broadened to a half-width of 0.1 eV at 1/e of its height. The conductivity is averaged over the axes. The structure is VASP's relaxed one, with no thermal motion, so the temperature enters only by the Fermi function. Spin–orbit coupling, localisation beyond the cell, and a real sample's impurities, voids and surfaces are left out.", "known_error": "It narrowly missed our bar on 93 measured amorphous metals with under 40% of Mn, Fe and Co. It was about 10% low on average, and the root-mean-square error of the logarithm was 26% (32% among films), against 53% for one constant. By a split made afterwards, the 71 that are based on transition metals give 21% against 28%, with 83% of clearly different pairs in the right order, where our bar is 85%. All ten that measure over 300 µΩ cm came out at 0.4 to 0.7 of that. Only one of the 93 held nitrogen, and none was a boride or phosphide of an early transition metal.", "at_300_k_microohm_cm": 195.0, "at_other_broadenings_microohm_cm": {"0.05 eV": 202.0, "0.2 eV": 201.0, "0.4 eV": 193.0}, "notes_on_the_results": {"cautions": ["Among the checked alloys that were calculated at 100 to 200 µΩ cm, one constant did as well as this method (22%), so a small difference from another such alloy may not be real."]}}, "density_of_states": {"method": "Our sums over the same levels, in r²SCAN without spin, by our plane-wave PAW DFT code, each broadened by exp(−x²/s²) with s = 0.15 eV, and counting both spins.", "known_error": "It wasn't checked against measurements. A measured Sommerfeld coefficient is larger than the bare one, by the electrons' coupling to vibrations and spins.", "at_the_fermi_level_per_ev_and_atom": 0.7}, "notes_on_the_results": {"caution": ["Some or all of this alloy's cells have partly unmixed, into domains about as wide as a cell. So the values can depend on the cell's size, and needn't be a uniform glass's."]}, "run_times": ["r²SCAN ground state and Kubo–Greenwood sums in our DFT code (98 atoms): 133 s on 16 vCPUs (AMD EPYC)."]}